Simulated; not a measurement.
{"material": "YCu₂ on 6H-SiC(0001)", "family": "contacts to silicon carbide", "design": {"semiconductor": "6H-SiC", "face": "(0001)", "contact": "YCu2"}, "name": "YCu₂ on 6H-SiC(0001)", "semiconductor": "6H-SiC", "semiconductor_face": "(0001)", "contact": "YCu2", "contact_structure": "relaxed from COD 2310298", "contact_space_group": "Imma", "spin": "none, so any magnetic order is left out", "terminating_element": null, "segregated_element": null, "method": "Periodic cells of alternating semiconductor and contact, each with two interfaces and its own orientation of the contact, which takes the strain. The learned potential PET-MAD chose each cell's endings and arrangement. Our DFT code then relaxed all but the semiconductor's middle in r²SCAN (PAW, 480 eV). A barrier joins r²SCAN's Fermi level to the bulk's HSE06 band edges through the electrostatic potential in that middle, with spin–orbit coupling in the valence edge. It is the named face's, and the interface energy is the mean of that face's and the opposite one's. The interface energy is against the bulk semiconductor and the strained contact, whose strain energy is the learned potential's, at the chemical potentials given, which are in the middle of any range that is left free, and against the pure element for any added atoms. That with no reservoir has each cell at the potentials that favour it least, of those that the two crystals allow. A relaxation has settled once its forces are under 0.12 eV/Å and the next step promises under 0.03 eV, or once they are under 0.35 eV/Å and two steps have gained under 0.03 eV.", "check_against_measurements": {"summary": "This method failed its comparison with measurements on such contacts. Against 8 published barriers of cleanly laid or reacted contacts on bare 6H-SiC, it was 0.39 eV off (root mean square), and 0.18 eV too high on average. Seven more, on oxygen-covered 3C-SiC, were 0.71 eV too low. Over all 15, the difference between two contacts was 0.51 eV off, which is worse than the 0.41 eV of predicting none, and had the right sign in only 12 of 23 pairs that differ by 0.2 eV or more. Most compounds, and interface energies, are unchecked. The calculated gaps are 0.11 to 0.14 eV under the measured ones in Hara's thesis (Kyoto University). So these values are this method's, and aren't known to be a real contact's.", "properties": {}}, "notes": ["on this polar face the barrier is rough, as the potential's slope in the semiconductor's middle is followed in a straight line to the face", "every interface is clean and at 0 K; the search lets the outer 3 to 4 Å of each crystal mix, which for a reactive metal can take up most or all of the contact, as that may be only 11 Å thick", "the search is short and can miss the lowest arrangement, and the barriers have no image lowering or band bending", "the k-mesh is shifted to leave out the zone's centre, so states at a band's very edge aren't sampled; a negative barrier means that the Fermi level lies in the band, and its size is rough", "VASP supplied the band edges' small steps from the k-mesh to the true extrema, and the spin–orbit shift", "the search could add or remove outer atoms, so the element that meets the contact needn't be the one that usually ends this face"], "electron_barrier_eV": 1.01, "hole_barrier_eV": 1.9, "hse06_band_gap_eV": 2.91, "interface_energy_J_per_m2": 1.24, "interface_energy_with_no_reservoir_J_per_m2": 1.43, "values_are": "means over the cells", "cells_without_a_result": 0, "barrier_standard_error_eV": 0.14, "barrier_standard_error_is": "from the 0.27 eV by which such a contact's cells usually scatter", "chemical_potentials_against_the_elements_eV": {"Si": -0.36, "C": -0.36, "Y": -0.39, "Cu": -0.19}, "cells": [{"contact_face": "(101)", "contact_strains_percent": [2.8, -3.1], "area_angstrom2": 57.4, "formula": "C63Cu28Si63Y16", "electron_barrier_eV": 0.92, "hole_barrier_eV": 1.99, "interface_energy_J_per_m2": 1.26, "rough_electron_barrier_at_the_opposite_face_eV": 1.42, "k_mesh": [6, 4, 1], "largest_force_eV_per_angstrom": 0.051, "relaxation_settled": true, "thickest_mixed_layer_angstrom": 0.0, "contact_atoms": 44, "contact_atoms_over_3.6_angstrom_from_the_semiconductors": 29, "structure_from_the_learned_potential": {"lattice_angstrom": [[0.0, 5.329, 0.0], [-10.768, -2.664, 0.0], [-4.679, 0.397, 36.616]], "species": ["Cu", "Cu", "Cu", "Cu", "Y", "Y", "Y", "Y", "Cu", "C", "C", "C", "C", "C", "C", "C", "Si", "Si", "Si", "Si", "Si", "Si", "Si", "C", "C", "C", "C", "C", "C", "C", "Si", "Si", "Si", "Si", "Si", "Si", "Si", "C", "C", "C", "C", "C", "C", "C", "Si", "Si", "Si", "Si", "Si", "Si", "Si", "C", "C", "C", "C", "C", "C", "C", "Si", "Si", "Si", "Si", "Si", "Si", "Si", "C", "C", "C", "C", "C", "C", "C", "Si", "Si", "Si", "Si", "Si", "Si", "Si", "C", "C", "C", "C", "C", "C", "C", "Si", "Si", "Si", "Si", "Si", "Si", "Si", "C", "C", "C", "C", "C", "C", "C", "Si", "Si", "Si", "Si", "Si", "Si", "Si", "C", "C", "C", "C", "C", "C", "C", "Si", "Si", "Si", "Si", "Si", "Si", "Si", "C", "C", "C", "C", "C", "C", "C", "Si", "Si", "Si", "Si", "Si", "Si", "Si", "Cu", "Cu", "Cu", "Y", "Y", "Y", "Y", "Cu", "Cu", "Cu", "Cu", "Cu", "Cu", "Cu", "Cu", "Y", "Y", "Y", "Y", "Cu", "Cu", "Cu", "Cu", "Cu", "Cu", "Cu", "Cu", "Y", "Y", "Y", "Y", "Cu", "Cu", "Cu", "Cu"], "cartesian_positions_angstrom": [[-9.934, -2.22, -13.866], [-6.796, 0.328, -13.788], [-4.728, 1.988, -13.722], [-1.303, 4.607, -13.739], [-4.423, -0.526, -12.404], [-9.401, 0.129, -12.379], [-1.959, 2.316, -12.271], [-7.342, 2.704, -12.249], [-0.088, 0.008, -11.727], [-7.718, 0.941, -10.465], [-9.213, -1.732, -10.452], [-3.105, 3.516, -10.412], [-6.108, 3.56, -10.409], [-0.034, 3.55, -10.431], [-4.601, 0.816, -10.368], [-1.542, 0.883, -10.343], [-7.653, -0.831, -9.822], [-6.112, 1.745, -9.798], [-1.588, 4.431, -9.782], [-9.239, 1.812, -9.782], [-0.005, 1.787, -9.757], [-3.123, 1.736, -9.733], [-4.61, -0.942, -9.677], [-7.691, -0.875, -7.906], [-6.158, 1.772, -7.886], [-9.236, 1.787, -7.891], [-1.546, 4.431, -7.873], [-10.762, -0.879, -7.87], [-3.077, 1.767, -7.844], [-4.612, -0.903, -7.812], [-7.692, 2.674, -7.267], [-9.225, 0.008, -7.253], [-0.009, 0.0, -7.25], [-6.159, 0.002, -7.237], [-1.538, 2.665, -7.235], [-4.622, 2.646, -7.217], [-3.07, -0.009, -7.216], [-9.229, 0.005, -5.354], [-6.159, 0.0, -5.343], [-7.693, 2.669, -5.361], [-3.075, -0.004, -5.33], [-4.619, 2.657, -5.331], [-0.001, 0.001, -5.352], [-1.538, 2.663, -5.341], [0.002, 1.777, -4.725], [-7.695, -0.887, -4.724], [-9.229, 1.78, -4.728], [-4.618, -0.89, -4.719], [-6.16, 1.776, -4.72], [-1.535, 4.439, -4.718], [-3.076, 1.774, -4.716], [0.0, 1.776, -2.831], [-7.692, -0.888, -2.831], [-9.23, 1.776, -2.831], [-4.615, -0.888, -2.831], [-6.153, 1.776, -2.831], [-1.538, 4.441, -2.831], [-3.077, 1.776, -2.831], [-1.538, 0.888, -2.204], [-9.23, -1.776, -2.204], [0.0, 3.553, -2.204], [-6.153, 3.553, -2.204], [-7.692, 0.888, -2.204], [-3.077, 3.553, -2.204], [-4.615, 0.888, -2.204], [-1.538, 0.888, -0.317], [-9.23, -1.776, -0.317], [0.0, 3.553, -0.317], [-6.153, 3.553, -0.317], [-7.692, 0.888, -0.317], [-3.077, 3.553, -0.317], [-4.615, 0.888, -0.317], [-9.23, 0.0, 0.314], [-6.153, 0.0, 0.314], [-7.692, 2.664, 0.314], [-3.077, 0.0, 0.314], [-4.615, 2.664, 0.314], [0.0, 0.0, 0.314], [-1.538, 2.664, 0.314], [-9.23, 0.0, 2.206], [-6.153, 0.0, 2.206], [-7.692, 2.664, 2.206], [-3.077, 0.0, 2.206], [-4.615, 2.664, 2.206], [0.0, 0.0, 2.206], [-1.538, 2.664, 2.206], [-1.538, 0.888, 2.831], [-9.23, -1.776, 2.831], [0.0, 3.553, 2.831], [-6.153, 3.553, 2.831], [-7.692, 0.888, 2.831], [-3.077, 3.553, 2.831], [-4.615, 0.888, 2.831], [-1.536, 0.885, 4.724], [-9.231, -1.778, 4.729], [0.004, 3.549, 4.73], [-6.156, 3.555, 4.719], [-7.695, 0.888, 4.726], [-3.073, 3.557, 4.722], [-4.617, 0.895, 4.72], [-0.001, 1.771, 5.355], [-7.693, -0.889, 5.351], [-9.23, 1.778, 5.358], [-4.618, -0.882, 5.332], [-6.161, 1.78, 5.341], [-1.53, 4.437, 5.351], [-3.073, 1.78, 5.335], [-4.621, -0.88, 7.218], [-3.072, 1.778, 7.224], [-6.167, 1.786, 7.235], [-7.693, -0.885, 7.252], [-1.525, 4.428, 7.256], [-0.001, 1.767, 7.259], [-9.227, 1.785, 7.264], [-4.619, 2.668, 7.818], [-3.072, -0.004, 7.821], [-6.156, 0.014, 7.854], [-9.234, 0.004, 7.867], [-1.538, 2.648, 7.881], [-7.693, 2.677, 7.897], [-10.763, 2.663, 7.901], [-4.623, 2.664, 9.692], [-3.071, -0.017, 9.696], [-9.241, 0.008, 9.747], [-6.156, 0.033, 9.772], [-1.546, 2.62, 9.822], [-7.693, 2.692, 9.845], [-10.758, 2.656, 9.851], [-4.613, -0.882, 10.304], [-3.134, 1.733, 10.374], [-1.542, 4.407, 10.393], [-6.136, 1.805, 10.418], [-7.699, -0.823, 10.437], [-9.216, 1.752, 10.466], [-10.747, -0.886, 10.492], [-4.727, 2.91, 12.044], [-2.972, -0.245, 12.05], [-9.177, 0.035, 12.231], [-7.57, 2.944, 12.953], [-2.08, 2.453, 13.071], [-0.018, 5.058, 13.074], [-5.396, 0.344, 13.303], [-10.239, -0.532, 14.39], [-8.164, 0.657, 14.409], [-4.892, 3.122, 14.438], [-2.698, -0.38, 14.436], [-1.327, 3.218, 15.619], [-6.764, -0.961, 15.597], [-3.426, 1.621, 15.63], [-8.898, 2.916, 15.544], [-0.865, 0.497, 16.623], [-6.296, 1.751, 16.638], [-9.322, 0.263, 17.019], [-3.925, 4.243, 16.964], [-6.758, -0.886, 18.094], [-1.341, 3.099, 18.067], [-8.803, 2.928, 18.075], [-3.473, 1.579, 18.076], [-10.715, -1.268, 19.279], [-5.371, 2.734, 19.266], [-2.058, -0.128, 19.218], [-7.457, 1.224, 19.332], [-10.239, 1.388, 20.307], [-4.883, 0.055, 20.252], [-7.912, -1.446, 20.802], [-2.537, 2.505, 20.646], [-5.283, 2.714, 21.775], [-10.771, -1.308, 21.76], [-7.501, 1.23, 21.843], [-2.001, -0.212, 21.659]]}, "structure_relaxed_in_r2scan": {"lattice_angstrom": [[0.0, 5.329, 0.0], [-10.768, -2.664, 0.0], [-4.69, 0.459, 36.675]], "species": ["Cu", "Cu", "Cu", "Cu", "Y", "Y", "Y", "Y", "Cu", "C", "C", "C", "C", "C", "C", "C", "Si", "Si", "Si", "Si", "Si", "Si", "Si", "C", "C", "C", "C", "C", "C", "C", "Si", "Si", "Si", "Si", "Si", "Si", "Si", "C", "C", "C", "C", "C", "C", "C", "Si", "Si", "Si", "Si", "Si", "Si", "Si", "C", "C", "C", "C", "C", "C", "C", "Si", "Si", "Si", "Si", "Si", "Si", "Si", "C", "C", "C", "C", "C", "C", "C", "Si", "Si", "Si", "Si", "Si", "Si", "Si", "C", "C", "C", "C", "C", "C", "C", "Si", "Si", "Si", "Si", "Si", "Si", "Si", "C", "C", "C", "C", "C", "C", "C", "Si", "Si", "Si", "Si", "Si", "Si", "Si", "C", "C", "C", "C", "C", "C", "C", "Si", "Si", "Si", "Si", "Si", "Si", "Si", "C", "C", "C", "C", "C", "C", "C", "Si", "Si", "Si", "Si", "Si", "Si", "Si", "Cu", "Cu", "Cu", "Y", "Y", "Y", "Y", "Cu", "Cu", "Cu", "Cu", "Cu", "Cu", "Cu", "Cu", "Y", "Y", "Y", "Y", "Cu", "Cu", "Cu", "Cu", "Cu", "Cu", "Cu", "Cu", "Y", "Y", "Y", "Y", "Cu", "Cu", "Cu", "Cu"], "cartesian_positions_angstrom": [[-9.955, -2.224, -13.876], [-6.822, 0.31, -13.84], [-4.733, 1.947, -13.752], [-1.301, 4.566, -13.746], [-4.443, -0.582, -12.42], [-9.445, 0.127, -12.361], [-2.005, 2.268, -12.263], [-7.384, 2.708, -12.208], [-0.108, -0.006, -11.747], [-7.716, 0.935, -10.474], [-9.214, -1.733, -10.447], [-3.109, 3.522, -10.421], [-6.109, 3.572, -10.417], [-0.031, 3.564, -10.424], [-4.594, 0.826, -10.376], [-1.524, 0.88, -10.34], [-7.651, -0.829, -9.811], [-6.099, 1.753, -9.808], [-1.593, 4.429, -9.773], [-9.231, 1.81, -9.776], [-0.003, 1.794, -9.75], [-3.125, 1.738, -9.733], [-4.608, -0.925, -9.686], [-7.687, -0.873, -7.899], [-6.154, 1.776, -7.891], [-9.233, 1.79, -7.883], [-1.544, 4.434, -7.867], [-10.758, -0.874, -7.862], [-3.073, 1.771, -7.845], [-4.611, -0.898, -7.821], [-7.686, 2.676, -7.265], [-9.221, 0.01, -7.248], [-0.007, 0.004, -7.249], [-6.154, 0.006, -7.241], [-1.537, 2.668, -7.232], [-4.618, 2.653, -7.224], [-3.07, -0.006, -7.22], [-9.226, 0.006, -5.35], [-6.156, 0.003, -5.344], [-7.691, 2.67, -5.358], [-3.074, -0.002, -5.331], [-4.617, 2.659, -5.334], [0.001, 0.002, -5.349], [-1.537, 2.664, -5.338], [0.003, 1.778, -4.723], [-7.692, -0.885, -4.723], [-9.228, 1.781, -4.726], [-4.616, -0.889, -4.72], [-6.157, 1.778, -4.72], [-1.535, 4.44, -4.718], [-3.075, 1.774, -4.716], [0.0, 1.776, -2.831], [-7.692, -0.888, -2.831], [-9.23, 1.776, -2.831], [-4.615, -0.888, -2.831], [-6.153, 1.776, -2.831], [-1.538, 4.441, -2.831], [-3.077, 1.776, -2.831], [-1.538, 0.888, -2.204], [-9.23, -1.776, -2.204], [0.0, 3.553, -2.204], [-6.153, 3.553, -2.204], [-7.692, 0.888, -2.204], [-3.077, 3.553, -2.204], [-4.615, 0.888, -2.204], [-1.538, 0.888, -0.317], [-9.23, -1.776, -0.317], [0.0, 3.553, -0.317], [-6.153, 3.553, -0.317], [-7.692, 0.888, -0.317], [-3.077, 3.553, -0.317], [-4.615, 0.888, -0.317], [-9.23, 0.0, 0.314], [-6.153, 0.0, 0.314], [-7.692, 2.664, 0.314], [-3.077, 0.0, 0.314], [-4.615, 2.664, 0.314], [0.0, 0.0, 0.314], [-1.538, 2.664, 0.314], [-9.23, 0.0, 2.206], [-6.153, 0.0, 2.206], [-7.692, 2.664, 2.206], [-3.077, 0.0, 2.206], [-4.615, 2.664, 2.206], [0.0, 0.0, 2.206], [-1.538, 2.664, 2.206], [-1.538, 0.888, 2.831], [-9.23, -1.776, 2.831], [0.0, 3.553, 2.831], [-6.153, 3.553, 2.831], [-7.692, 0.888, 2.831], [-3.077, 3.553, 2.831], [-4.615, 0.888, 2.831], [-1.535, 0.884, 4.719], [-9.23, -1.778, 4.725], [0.004, 3.549, 4.727], [-6.157, 3.554, 4.716], [-7.696, 0.886, 4.724], [-3.074, 3.555, 4.718], [-4.618, 0.893, 4.716], [-0.0, 1.77, 5.35], [-7.693, -0.891, 5.351], [-9.229, 1.779, 5.356], [-4.619, -0.884, 5.331], [-6.162, 1.778, 5.339], [-1.532, 4.436, 5.348], [-3.073, 1.776, 5.331], [-4.623, -0.884, 7.211], [-3.074, 1.772, 7.212], [-6.166, 1.781, 7.228], [-7.694, -0.89, 7.251], [-1.529, 4.428, 7.246], [-0.002, 1.766, 7.248], [-9.228, 1.781, 7.259], [-4.617, 2.663, 7.814], [-3.078, -0.006, 7.825], [-6.154, 0.011, 7.86], [-9.236, 0.001, 7.864], [-1.543, 2.644, 7.875], [-7.69, 2.668, 7.901], [-10.767, 2.66, 7.896], [-4.617, 2.661, 9.674], [-3.081, -0.016, 9.698], [-9.244, 0.006, 9.744], [-6.153, 0.025, 9.767], [-1.547, 2.623, 9.79], [-7.688, 2.679, 9.842], [-10.768, 2.652, 9.828], [-4.617, -0.894, 10.34], [-3.128, 1.745, 10.397], [-1.55, 4.397, 10.389], [-6.115, 1.799, 10.422], [-7.698, -0.832, 10.433], [-9.227, 1.763, 10.463], [-10.766, -0.892, 10.47], [-4.738, 2.948, 12.138], [-2.903, -0.27, 12.122], [-9.201, -0.003, 12.239], [-7.558, 2.942, 12.914], [-2.126, 2.432, 13.125], [-0.013, 5.043, 13.078], [-5.319, 0.349, 13.375], [-10.221, -0.559, 14.425], [-8.155, 0.67, 14.416], [-4.934, 3.096, 14.526], [-2.628, -0.377, 14.51], [-1.262, 3.212, 15.649], [-6.777, -0.954, 15.625], [-3.415, 1.626, 15.672], [-8.86, 2.906, 15.553], [-0.812, 0.474, 16.683], [-6.275, 1.744, 16.738], [-9.29, 0.261, 17.036], [-3.911, 4.249, 17.022], [-6.739, -0.874, 18.124], [-1.312, 3.095, 18.081], [-8.807, 2.927, 18.087], [-3.476, 1.562, 18.103], [-10.713, -1.241, 19.341], [-5.351, 2.773, 19.315], [-2.072, -0.115, 19.267], [-7.486, 1.238, 19.388], [-10.26, 1.411, 20.325], [-4.898, 0.09, 20.318], [-7.94, -1.429, 20.805], [-2.565, 2.556, 20.668], [-5.318, 2.75, 21.814], [-10.784, -1.28, 21.828], [-7.533, 1.23, 21.908], [-2.042, -0.162, 21.711]]}}, {"contact_face": "(112)", "contact_strains_percent": [0.9, -1.8], "area_angstrom2": 41.0, "formula": "C40Cu20Si43Y12", "electron_barrier_eV": 0.91, "hole_barrier_eV": 2.0, "interface_energy_J_per_m2": 1.3, "rough_electron_barrier_at_the_opposite_face_eV": 2.41, "k_mesh": [6, 4, 1], "largest_force_eV_per_angstrom": 0.087, "relaxation_settled": true, "thickest_mixed_layer_angstrom": 1.4, "contact_atoms": 32, "contact_atoms_over_3.6_angstrom_from_the_semiconductors": 19, "structure_from_the_learned_potential": {"lattice_angstrom": [[0.0, 5.329, 0.0], [-7.692, -2.664, 0.0], [-2.792, 1.172, 35.643]], "species": ["Cu", "Y", "Cu", "Y", "Cu", "Cu", "Si", "Cu", "Y", "Y", "Si", "Si", "C", "C", "C", "C", "C", "Si", "Si", "Si", "Si", "Si", "C", "C", "C", "C", "C", "Si", "Si", "Si", "Si", "Si", "C", "C", "C", "C", "C", "Si", "Si", "Si", "Si", "Si", "C", "C", "C", "C", "C", "Si", "Si", "Si", "Si", "Si", "C", "C", "C", "C", "C", "Si", "Si", "Si", "Si", "Si", "C", "C", "C", "C", "C", "Si", "Si", "Si", "Si", "Si", "C", "C", "C", "C", "C", "Si", "Si", "Si", "Si", "Si", "C", "C", "C", "C", "C", "Si", "Si", "Si", "Si", "Si", "Cu", "Cu", "Y", "Y", "Cu", "Cu", "Y", "Cu", "Cu", "Y", "Cu", "Cu", "Y", "Cu", "Cu", "Y", "Cu", "Cu", "Y", "Cu", "Cu", "Y", "Cu"], "cartesian_positions_angstrom": [[-3.612, 1.251, -13.513], [-6.385, 0.216, -13.411], [-1.852, 2.918, -13.075], [-0.974, 0.235, -12.629], [-5.414, 2.716, -12.417], [-3.802, -0.785, -12.108], [-0.458, 3.036, -11.092], [-5.78, 0.749, -10.742], [-3.084, 1.887, -10.327], [-6.758, -1.978, -9.726], [-4.184, -0.752, -9.764], [-1.752, 4.541, -9.737], [-3.074, 1.776, -7.875], [-4.627, -0.893, -7.899], [-6.171, 1.811, -7.88], [-1.532, 4.443, -7.844], [-7.686, -0.918, -7.816], [-6.187, 0.047, -7.301], [-1.531, 2.622, -7.294], [-4.606, 2.632, -7.28], [-3.078, 0.04, -7.25], [-0.001, -0.002, -7.162], [-6.144, 0.004, -5.359], [-3.08, -0.004, -5.345], [-4.618, 2.67, -5.354], [-0.007, -0.01, -5.29], [-1.54, 2.667, -5.35], [0.001, 1.788, -4.735], [-4.618, -0.889, -4.734], [-6.143, 1.772, -4.726], [-1.55, 4.429, -4.718], [-3.077, 1.781, -4.739], [0.0, 1.776, -2.831], [-4.615, -0.888, -2.831], [-6.153, 1.776, -2.831], [-1.538, 4.441, -2.831], [-3.077, 1.776, -2.831], [-1.538, 0.888, -2.204], [-6.153, -1.776, -2.204], [0.0, 3.553, -2.204], [-3.077, 3.553, -2.204], [-4.615, 0.888, -2.204], [-1.538, 0.888, -0.317], [-6.153, -1.776, -0.317], [0.0, 3.553, -0.317], [-3.077, 3.553, -0.317], [-4.615, 0.888, -0.317], [-6.153, 0.0, 0.314], [-3.077, 0.0, 0.314], [-4.615, 2.664, 0.314], [0.0, 0.0, 0.314], [-1.538, 2.664, 0.314], [-6.153, 0.0, 2.206], [-3.077, 0.0, 2.206], [-4.615, 2.664, 2.206], [0.0, 0.0, 2.206], [-1.538, 2.664, 2.206], [-1.538, 0.888, 2.831], [-6.153, -1.776, 2.831], [0.0, 3.553, 2.831], [-3.077, 3.553, 2.831], [-4.615, 0.888, 2.831], [-1.534, 0.891, 4.722], [-6.153, -1.778, 4.728], [-0.001, 3.551, 4.727], [-3.078, 3.558, 4.722], [-4.619, 0.89, 4.721], [0.005, 1.775, 5.355], [-4.618, -0.883, 5.348], [-6.158, 1.773, 5.354], [-1.538, 4.444, 5.345], [-3.077, 1.777, 5.332], [-3.074, 1.774, 7.211], [-1.538, 4.446, 7.24], [-4.617, -0.882, 7.243], [-6.159, 1.773, 7.259], [-7.685, -0.887, 7.262], [-4.602, 2.662, 7.836], [-1.55, 2.664, 7.842], [-3.078, 0.01, 7.858], [-0.008, 5.329, 7.883], [-6.144, 0.001, 7.9], [-4.585, 2.651, 9.708], [-1.569, 2.658, 9.719], [-3.08, 0.01, 9.758], [-0.023, 0.004, 9.821], [-6.133, 0.01, 9.848], [-4.55, -0.951, 10.415], [-0.037, 1.805, 10.387], [-6.121, 1.845, 10.409], [-1.591, 4.411, 10.397], [-3.088, 1.761, 10.462], [-1.434, 2.71, 12.142], [-4.979, 2.725, 12.387], [-5.974, 0.045, 12.657], [-0.33, 0.052, 12.882], [-3.178, -1.017, 12.906], [-0.338, 2.832, 14.445], [-3.028, 1.777, 14.432], [-6.062, 1.819, 14.827], [-2.029, 4.489, 15.229], [-4.982, -0.975, 15.636], [-0.141, 0.752, 15.719], [-4.727, 1.73, 16.912], [-7.529, 0.792, 17.19], [-2.904, 3.354, 17.274], [-6.597, -1.899, 17.904], [-2.025, 0.695, 18.002], [-4.786, -0.267, 18.373], [-1.729, 3.396, 19.446], [-4.503, 2.465, 19.722], [0.078, 5.04, 19.901], [-3.549, -0.227, 20.497], [-6.634, -0.313, 20.666], [-1.686, 1.369, 20.926]]}, "structure_relaxed_in_r2scan": {"lattice_angstrom": [[0.0, 5.329, 0.0], [-7.692, -2.664, 0.0], [-2.848, 1.138, 35.639]], "species": ["Cu", "Y", "Cu", "Y", "Cu", "Cu", "Si", "Cu", "Y", "Y", "Si", "Si", "C", "C", "C", "C", "C", "Si", "Si", "Si", "Si", "Si", "C", "C", "C", "C", "C", "Si", "Si", "Si", "Si", "Si", "C", "C", "C", "C", "C", "Si", "Si", "Si", "Si", "Si", "C", "C", "C", "C", "C", "Si", "Si", "Si", "Si", "Si", "C", "C", "C", "C", "C", "Si", "Si", "Si", "Si", "Si", "C", "C", "C", "C", "C", "Si", "Si", "Si", "Si", "Si", "C", "C", "C", "C", "C", "Si", "Si", "Si", "Si", "Si", "C", "C", "C", "C", "C", "Si", "Si", "Si", "Si", "Si", "Cu", "Cu", "Y", "Y", "Cu", "Cu", "Y", "Cu", "Cu", "Y", "Cu", "Cu", "Y", "Cu", "Cu", "Y", "Cu", "Cu", "Y", "Cu", "Cu", "Y", "Cu"], "cartesian_positions_angstrom": [[-3.553, 1.272, -13.489], [-6.32, 0.233, -13.329], [-1.758, 2.907, -13.078], [-0.925, 0.234, -12.601], [-5.356, 2.744, -12.378], [-3.741, -0.768, -12.07], [-0.449, 3.036, -11.055], [-5.796, 0.79, -10.656], [-3.069, 1.93, -10.318], [-6.744, -1.961, -9.679], [-4.202, -0.698, -9.752], [-1.747, 4.573, -9.74], [-3.088, 1.766, -7.884], [-4.635, -0.904, -7.901], [-6.181, 1.791, -7.889], [-1.555, 4.437, -7.848], [-7.705, -0.918, -7.812], [-6.196, 0.036, -7.285], [-1.552, 2.622, -7.281], [-4.614, 2.621, -7.275], [-3.089, 0.037, -7.239], [-0.024, -0.012, -7.169], [-6.149, -0.001, -5.359], [-3.084, -0.007, -5.344], [-4.623, 2.666, -5.355], [-0.007, -0.012, -5.3], [-1.544, 2.665, -5.352], [-0.004, 1.784, -4.732], [-4.622, -0.893, -4.73], [-6.147, 1.769, -4.724], [-1.552, 4.426, -4.716], [-3.081, 1.78, -4.733], [0.0, 1.776, -2.831], [-4.615, -0.888, -2.831], [-6.153, 1.776, -2.831], [-1.538, 4.441, -2.831], [-3.077, 1.776, -2.831], [-1.538, 0.888, -2.204], [-6.153, -1.776, -2.204], [0.0, 3.553, -2.204], [-3.077, 3.553, -2.204], [-4.615, 0.888, -2.204], [-1.538, 0.888, -0.317], [-6.153, -1.776, -0.317], [0.0, 3.553, -0.317], [-3.077, 3.553, -0.317], [-4.615, 0.888, -0.317], [-6.153, 0.0, 0.314], [-3.077, 0.0, 0.314], [-4.615, 2.664, 0.314], [0.0, 0.0, 0.314], [-1.538, 2.664, 0.314], [-6.153, 0.0, 2.206], [-3.077, 0.0, 2.206], [-4.615, 2.664, 2.206], [0.0, 0.0, 2.206], [-1.538, 2.664, 2.206], [-1.538, 0.888, 2.831], [-6.153, -1.776, 2.831], [0.0, 3.553, 2.831], [-3.077, 3.553, 2.831], [-4.615, 0.888, 2.831], [-1.532, 0.89, 4.723], [-6.15, -1.779, 4.73], [0.002, 3.552, 4.728], [-3.076, 3.556, 4.724], [-4.617, 0.889, 4.724], [0.009, 1.777, 5.349], [-4.615, -0.884, 5.345], [-6.155, 1.774, 5.352], [-1.536, 4.444, 5.339], [-3.074, 1.775, 5.33], [-3.072, 1.772, 7.21], [-1.536, 4.446, 7.233], [-4.614, -0.882, 7.243], [-6.154, 1.776, 7.261], [-7.676, -0.885, 7.256], [-4.597, 2.663, 7.84], [-1.543, 2.663, 7.827], [-3.074, 0.006, 7.862], [-0.007, 5.332, 7.876], [-6.137, 0.005, 7.904], [-4.574, 2.655, 9.715], [-1.552, 2.656, 9.698], [-3.068, 0.0, 9.765], [-0.018, 0.012, 9.8], [-6.122, 0.017, 9.849], [-4.544, -0.948, 10.429], [-0.024, 1.806, 10.388], [-6.129, 1.861, 10.405], [-1.573, 4.398, 10.4], [-3.062, 1.761, 10.452], [-1.452, 2.728, 12.197], [-5.07, 2.758, 12.485], [-6.001, 0.086, 12.624], [-0.385, 0.08, 12.892], [-3.24, -0.993, 12.946], [-0.318, 2.787, 14.48], [-3.028, 1.741, 14.506], [-6.063, 1.797, 14.829], [-2.039, 4.453, 15.222], [-5.021, -1.004, 15.616], [-0.18, 0.72, 15.765], [-4.725, 1.73, 16.901], [-7.536, 0.786, 17.21], [-2.879, 3.345, 17.276], [-6.612, -1.89, 17.933], [-2.023, 0.686, 18.059], [-4.805, -0.244, 18.387], [-1.699, 3.372, 19.48], [-4.481, 2.483, 19.73], [0.092, 5.023, 19.937], [-3.541, -0.205, 20.51], [-6.62, -0.305, 20.678], [-1.672, 1.367, 20.977]]}}, {"contact_face": "(001)", "contact_strains_percent": [2.8, -4.6], "area_angstrom2": 57.4, "formula": "C63Cu26Si64Y16", "electron_barrier_eV": 1.18, "hole_barrier_eV": 1.73, "interface_energy_J_per_m2": 1.14, "rough_electron_barrier_at_the_opposite_face_eV": 1.73, "k_mesh": [4, 4, 1], "largest_force_eV_per_angstrom": 0.083, "relaxation_settled": true, "thickest_mixed_layer_angstrom": 0.5, "contact_atoms": 42, "contact_atoms_over_3.6_angstrom_from_the_semiconductors": 28, "structure_from_the_learned_potential": {"lattice_angstrom": [[-1.538, 7.993, 0.0], [-6.153, -5.329, 0.0], [0.698, 4.251, 36.83]], "species": ["Cu", "Cu", "Cu", "Cu", "Cu", "Cu", "Cu", "Cu", "Y", "Y", "Y", "Y", "C", "C", "C", "C", "C", "C", "C", "Si", "Si", "Si", "Si", "Si", "Si", "Si", "C", "C", "C", "C", "C", "C", "C", "Si", "Si", "Si", "Si", "Si", "Si", "Si", "C", "C", "C", "C", "C", "C", "C", "Si", "Si", "Si", "Si", "Si", "Si", "Si", "C", "C", "C", "C", "C", "C", "C", "Si", "Si", "Si", "Si", "Si", "Si", "Si", "C", "C", "C", "C", "C", "C", "C", "Si", "Si", "Si", "Si", "Si", "Si", "Si", "C", "C", "C", "C", "C", "C", "C", "Si", "Si", "Si", "Si", "Si", "Si", "Si", "C", "C", "C", "C", "C", "C", "C", "Si", "Si", "Si", "Si", "Si", "Si", "Si", "C", "C", "C", "C", "C", "C", "C", "Si", "Si", "Si", "Si", "Si", "Si", "Si", "C", "C", "C", "C", "C", "C", "C", "Si", "Si", "Si", "Si", "Si", "Si", "Si", "Cu", "Cu", "Si", "Y", "Y", "Y", "Y", "Cu", "Cu", "Cu", "Cu", "Cu", "Cu", "Cu", "Cu", "Y", "Y", "Y", "Y", "Cu", "Cu", "Cu", "Cu", "Cu", "Cu", "Cu", "Cu", "Y", "Y", "Y", "Y"], "cartesian_positions_angstrom": [[-2.19, -1.355, -14.882], [-4.16, 0.923, -14.886], [-5.159, -4.121, -14.867], [-1.118, 3.641, -14.857], [-2.691, 2.341, -13.695], [-0.558, -0.166, -13.696], [-5.54, -0.593, -13.69], [-3.817, -2.553, -13.659], [-5.387, 2.417, -12.405], [-6.324, -3.075, -12.315], [-2.57, 5.12, -12.307], [-3.071, -0.06, -12.154], [-4.613, 0.907, -10.461], [-3.041, -1.754, -10.454], [-3.09, 3.588, -10.44], [-1.53, 0.909, -10.423], [-6.203, 3.545, -10.414], [-1.521, 6.174, -10.389], [-6.165, -1.821, -10.322], [-4.646, 4.465, -9.847], [-3.072, 1.831, -9.813], [-4.644, -0.899, -9.817], [-1.486, -0.883, -9.787], [-6.182, 1.738, -9.755], [-1.517, 4.408, -9.733], [-6.157, -3.599, -9.66], [-4.623, 4.446, -7.907], [-3.079, 1.784, -7.894], [-4.606, -0.884, -7.895], [-1.536, -0.884, -7.876], [-6.151, 1.771, -7.86], [-1.547, 4.435, -7.843], [-6.159, -3.566, -7.802], [-3.076, 0.008, -7.262], [-4.614, 2.674, -7.259], [-3.09, 5.33, -7.253], [-4.606, -2.659, -7.244], [-6.148, -0.009, -7.241], [-1.552, 2.661, -7.222], [-1.539, 7.975, -7.217], [-4.613, -2.662, -5.345], [-6.152, -0.003, -5.344], [-3.078, 0.002, -5.355], [-4.616, 2.667, -5.353], [-0.0, -0.008, -5.33], [-1.544, 2.663, -5.333], [-3.083, 5.33, -5.35], [-6.153, -3.553, -4.722], [-1.542, 4.442, -4.724], [-4.612, -0.888, -4.724], [-6.15, 1.774, -4.722], [-1.544, -0.89, -4.723], [-3.081, 1.775, -4.723], [-4.615, 4.44, -4.724], [-6.153, -3.553, -2.831], [-1.538, 4.441, -2.831], [-4.615, -0.888, -2.831], [-6.153, 1.776, -2.831], [-1.538, -0.888, -2.831], [-3.077, 1.776, -2.831], [-4.615, 4.441, -2.831], [-1.538, 0.888, -2.204], [-3.077, 3.553, -2.204], [-6.153, -1.776, -2.204], [-1.538, 6.217, -2.204], [-3.077, -1.776, -2.204], [-4.615, 0.888, -2.204], [-6.153, 3.553, -2.204], [-1.538, 0.888, -0.317], [-3.077, 3.553, -0.317], [-6.153, -1.776, -0.317], [-1.538, 6.217, -0.317], [-3.077, -1.776, -0.317], [-4.615, 0.888, -0.317], [-6.153, 3.553, -0.317], [-4.615, -2.664, 0.314], [-6.153, 0.0, 0.314], [-3.077, 0.0, 0.314], [-4.615, 2.664, 0.314], [0.0, 0.0, 0.314], [-1.538, 2.664, 0.314], [-3.077, 5.329, 0.314], [-4.615, -2.664, 2.206], [-6.153, 0.0, 2.206], [-3.077, 0.0, 2.206], [-4.615, 2.664, 2.206], [0.0, 0.0, 2.206], [-1.538, 2.664, 2.206], [-3.077, 5.329, 2.206], [-1.538, 0.888, 2.831], [-3.077, 3.553, 2.831], [-6.153, -1.776, 2.831], [-1.538, 6.217, 2.831], [-3.077, -1.776, 2.831], [-4.615, 0.888, 2.831], [-6.153, 3.553, 2.831], [-1.542, 0.893, 4.721], [-3.078, 3.556, 4.722], [-6.151, -1.778, 4.719], [-1.532, 6.222, 4.722], [-3.077, -1.778, 4.728], [-4.618, 0.887, 4.726], [-6.152, 3.549, 4.722], [-6.151, -3.556, 5.341], [-1.534, 4.444, 5.338], [-4.618, -0.89, 5.352], [-6.148, 1.779, 5.362], [-1.535, -0.884, 5.34], [-3.085, 1.78, 5.347], [-4.62, 4.436, 5.354], [-1.532, -0.882, 7.221], [-1.535, 4.446, 7.222], [-6.148, -3.557, 7.227], [-3.087, 1.782, 7.24], [-4.623, -0.885, 7.251], [-4.625, 4.434, 7.255], [-6.144, 1.786, 7.274], [-1.533, 2.661, 7.817], [-3.082, 5.335, 7.832], [-3.069, -0.002, 7.85], [-4.624, -2.663, 7.874], [-6.163, 0.01, 7.882], [-7.695, 2.668, 7.88], [-4.606, 2.67, 7.925], [-1.524, 2.643, 9.678], [-3.091, 5.328, 9.703], [-3.056, -0.016, 9.729], [-4.636, -2.65, 9.788], [-7.693, 2.67, 9.792], [-6.182, 0.027, 9.81], [-4.59, 2.674, 9.908], [-1.589, 4.406, 10.308], [-4.617, -0.856, 10.386], [-3.0, 1.722, 10.408], [-6.161, -3.554, 10.421], [-1.536, -0.929, 10.444], [-4.619, 4.526, 10.467], [-6.173, 1.804, 10.498], [-1.446, 2.77, 12.016], [-2.455, -2.044, 12.425], [-4.178, -0.226, 12.645], [-4.241, 2.744, 12.879], [-7.079, 0.196, 12.961], [-5.002, -2.775, 13.469], [-1.567, 0.354, 13.518], [-1.691, 3.112, 14.494], [-3.359, 5.033, 14.556], [-6.519, 2.473, 14.606], [-4.833, 0.536, 14.712], [-1.863, 6.415, 15.81], [-4.919, 3.744, 15.813], [-3.057, 1.652, 15.855], [-6.182, -1.087, 15.823], [-6.314, -3.959, 16.74], [-3.238, -1.311, 16.576], [-2.454, 4.031, 17.377], [-5.545, 1.334, 17.402], [-2.327, 6.953, 18.224], [-5.374, 4.301, 18.222], [-5.666, -1.585, 18.238], [-2.605, 1.065, 18.244], [-1.085, 2.449, 19.54], [-4.128, -0.28, 19.533], [-3.861, 5.645, 19.534], [-6.927, 2.958, 19.531], [-7.06, 0.043, 20.531], [-4.017, 2.675, 20.483], [-1.693, 0.07, 21.053], [-4.76, -2.677, 21.068]]}, "structure_relaxed_in_r2scan": {"lattice_angstrom": [[-1.538, 7.993, 0.0], [-6.153, -5.329, 0.0], [0.72, 4.226, 36.875]], "species": ["Cu", "Cu", "Cu", "Cu", "Cu", "Cu", "Cu", "Cu", "Y", "Y", "Y", "Y", "C", "C", "C", "C", "C", "C", "C", "Si", "Si", "Si", "Si", "Si", "Si", "Si", "C", "C", "C", "C", "C", "C", "C", "Si", "Si", "Si", "Si", "Si", "Si", "Si", "C", "C", "C", "C", "C", "C", "C", "Si", "Si", "Si", "Si", "Si", "Si", "Si", "C", "C", "C", "C", "C", "C", "C", "Si", "Si", "Si", "Si", "Si", "Si", "Si", "C", "C", "C", "C", "C", "C", "C", "Si", "Si", "Si", "Si", "Si", "Si", "Si", "C", "C", "C", "C", "C", "C", "C", "Si", "Si", "Si", "Si", "Si", "Si", "Si", "C", "C", "C", "C", "C", "C", "C", "Si", "Si", "Si", "Si", "Si", "Si", "Si", "C", "C", "C", "C", "C", "C", "C", "Si", "Si", "Si", "Si", "Si", "Si", "Si", "C", "C", "C", "C", "C", "C", "C", "Si", "Si", "Si", "Si", "Si", "Si", "Si", "Cu", "Cu", "Si", "Y", "Y", "Y", "Y", "Cu", "Cu", "Cu", "Cu", "Cu", "Cu", "Cu", "Cu", "Y", "Y", "Y", "Y", "Cu", "Cu", "Cu", "Cu", "Cu", "Cu", "Cu", "Cu", "Y", "Y", "Y", "Y"], "cartesian_positions_angstrom": [[-2.229, -1.318, -14.864], [-4.158, 0.902, -14.884], [-5.172, -4.106, -14.846], [-1.102, 3.642, -14.832], [-2.667, 2.307, -13.73], [-0.583, -0.15, -13.709], [-5.551, -0.571, -13.672], [-3.84, -2.542, -13.669], [-5.394, 2.395, -12.383], [-6.329, -3.106, -12.283], [-2.584, 5.12, -12.284], [-3.076, -0.059, -12.09], [-4.612, 0.907, -10.458], [-3.033, -1.768, -10.452], [-3.086, 3.574, -10.446], [-1.523, 0.901, -10.417], [-6.202, 3.554, -10.422], [-1.515, 6.181, -10.396], [-6.162, -1.818, -10.324], [-4.64, 4.454, -9.834], [-3.068, 1.827, -9.798], [-4.646, -0.904, -9.808], [-1.477, -0.891, -9.771], [-6.185, 1.744, -9.754], [-1.51, 4.41, -9.736], [-6.153, -3.596, -9.652], [-4.619, 4.445, -7.901], [-3.076, 1.784, -7.886], [-4.603, -0.885, -7.894], [-1.532, -0.884, -7.87], [-6.148, 1.774, -7.867], [-1.546, 4.437, -7.849], [-6.156, -3.563, -7.805], [-3.074, 0.007, -7.257], [-4.612, 2.673, -7.255], [-3.086, 5.328, -7.249], [-4.601, -2.658, -7.242], [-6.146, -0.005, -7.245], [-1.55, 2.664, -7.222], [-1.535, 7.978, -7.217], [-4.611, -2.661, -5.345], [-6.15, -0.002, -5.347], [-3.076, 0.003, -5.352], [-4.614, 2.668, -5.351], [0.002, -0.006, -5.331], [-1.541, 2.664, -5.334], [-3.08, 5.33, -5.348], [-6.151, -3.552, -4.721], [-1.54, 4.443, -4.722], [-4.611, -0.886, -4.723], [-6.148, 1.774, -4.721], [-1.542, -0.889, -4.721], [-3.08, 1.776, -4.722], [-4.614, 4.442, -4.722], [-6.153, -3.553, -2.831], [-1.538, 4.441, -2.831], [-4.615, -0.888, -2.831], [-6.153, 1.776, -2.831], [-1.538, -0.888, -2.831], [-3.077, 1.776, -2.831], [-4.615, 4.441, -2.831], [-1.538, 0.888, -2.204], [-3.077, 3.553, -2.204], [-6.153, -1.776, -2.204], [-1.538, 6.217, -2.204], [-3.077, -1.776, -2.204], [-4.615, 0.888, -2.204], [-6.153, 3.553, -2.204], [-1.538, 0.888, -0.317], [-3.077, 3.553, -0.317], [-6.153, -1.776, -0.317], [-1.538, 6.217, -0.317], [-3.077, -1.776, -0.317], [-4.615, 0.888, -0.317], [-6.153, 3.553, -0.317], [-4.615, -2.664, 0.314], [-6.153, 0.0, 0.314], [-3.077, 0.0, 0.314], [-4.615, 2.664, 0.314], [0.0, 0.0, 0.314], [-1.538, 2.664, 0.314], [-3.077, 5.329, 0.314], [-4.615, -2.664, 2.206], [-6.153, 0.0, 2.206], [-3.077, 0.0, 2.206], [-4.615, 2.664, 2.206], [0.0, 0.0, 2.206], [-1.538, 2.664, 2.206], [-3.077, 5.329, 2.206], [-1.538, 0.888, 2.831], [-3.077, 3.553, 2.831], [-6.153, -1.776, 2.831], [-1.538, 6.217, 2.831], [-3.077, -1.776, 2.831], [-4.615, 0.888, 2.831], [-6.153, 3.553, 2.831], [-1.539, 0.892, 4.721], [-3.077, 3.556, 4.721], [-6.149, -1.777, 4.717], [-1.531, 6.222, 4.721], [-3.074, -1.778, 4.727], [-4.616, 0.889, 4.722], [-6.149, 3.552, 4.719], [-6.146, -3.555, 5.338], [-1.533, 4.444, 5.333], [-4.614, -0.888, 5.346], [-6.146, 1.782, 5.356], [-1.532, -0.885, 5.342], [-3.082, 1.78, 5.344], [-4.616, 4.436, 5.353], [-1.524, -0.884, 7.225], [-1.531, 4.445, 7.214], [-6.141, -3.557, 7.222], [-3.082, 1.78, 7.236], [-4.612, -0.884, 7.24], [-4.618, 4.435, 7.255], [-6.142, 1.79, 7.264], [-1.526, 2.659, 7.812], [-3.072, 5.332, 7.84], [-3.059, -0.002, 7.854], [-4.62, -2.66, 7.873], [-6.156, 0.011, 7.86], [-7.688, 2.67, 7.891], [-4.602, 2.669, 7.922], [-1.514, 2.64, 9.672], [-3.063, 5.324, 9.714], [-3.046, -0.015, 9.732], [-4.627, -2.643, 9.782], [-7.687, 2.675, 9.8], [-6.167, 0.016, 9.762], [-4.586, 2.678, 9.904], [-1.552, 4.398, 10.313], [-4.618, -0.848, 10.362], [-2.99, 1.731, 10.402], [-6.157, -3.547, 10.446], [-1.524, -0.925, 10.466], [-4.609, 4.532, 10.452], [-6.169, 1.786, 10.487], [-1.459, 2.767, 12.072], [-2.507, -2.035, 12.414], [-4.25, -0.235, 12.608], [-4.299, 2.724, 12.814], [-7.142, 0.23, 12.975], [-5.025, -2.758, 13.485], [-1.622, 0.356, 13.515], [-1.728, 3.113, 14.551], [-3.418, 5.052, 14.547], [-6.546, 2.501, 14.628], [-4.805, 0.465, 14.698], [-1.915, 6.444, 15.796], [-4.931, 3.746, 15.816], [-3.078, 1.631, 15.87], [-6.187, -1.114, 15.842], [-6.338, -3.948, 16.752], [-3.252, -1.316, 16.608], [-2.469, 4.046, 17.379], [-5.565, 1.325, 17.353], [-2.319, 6.937, 18.257], [-5.362, 4.28, 18.263], [-5.683, -1.567, 18.274], [-2.619, 1.071, 18.284], [-1.084, 2.455, 19.575], [-4.13, -0.28, 19.561], [-3.837, 5.62, 19.576], [-6.903, 2.922, 19.561], [-7.029, 0.037, 20.538], [-4.007, 2.648, 20.478], [-1.682, 0.064, 21.096], [-4.742, -2.699, 21.107]]}}, {"contact_face": "(121)", "contact_strains_percent": [1.3, -4.2], "area_angstrom2": 41.0, "formula": "C46Cu22Si46Y12", "electron_barrier_eV": 1.02, "hole_barrier_eV": 1.89, "interface_energy_J_per_m2": 1.27, "rough_electron_barrier_at_the_opposite_face_eV": 1.87, "k_mesh": [6, 4, 1], "largest_force_eV_per_angstrom": 0.152, "relaxation_settled": true, "thickest_mixed_layer_angstrom": 0.1, "contact_atoms": 34, "contact_atoms_over_3.6_angstrom_from_the_semiconductors": 22, "structure_from_the_learned_potential": {"lattice_angstrom": [[0.0, 5.329, 0.0], [-7.692, -2.664, 0.0], [-3.065, -2.158, 37.822]], "species": ["Cu", "Y", "Cu", "Y", "Cu", "Cu", "Cu", "Y", "Y", "Si", "Cu", "C", "C", "C", "C", "C", "Si", "Si", "Si", "Si", "Si", "C", "C", "C", "C", "C", "Si", "Si", "Si", "Si", "Si", "C", "C", "C", "C", "C", "Si", "Si", "Si", "Si", "Si", "C", "C", "C", "C", "C", "Si", "Si", "Si", "Si", "Si", "C", "C", "C", "C", "C", "Si", "Si", "Si", "Si", "Si", "C", "C", "C", "C", "C", "Si", "Si", "Si", "Si", "Si", "C", "C", "C", "C", "C", "Si", "Si", "Si", "Si", "Si", "C", "C", "C", "C", "C", "Si", "Si", "Si", "Si", "Si", "C", "C", "C", "C", "C", "Si", "Si", "Si", "Si", "Si", "Cu", "C", "Cu", "Cu", "Y", "Y", "Cu", "Y", "Cu", "Y", "Cu", "Cu", "Cu", "Cu", "Y", "Y", "Cu", "Cu", "Cu", "Cu", "Y", "Y", "Cu", "Cu", "Cu"], "cartesian_positions_angstrom": [[-7.373, 1.549, -15.242], [-1.172, 1.595, -15.145], [-6.018, -1.797, -14.934], [-4.517, 0.704, -14.94], [-1.892, 4.238, -14.182], [-6.848, -0.036, -13.391], [-2.601, 0.796, -12.628], [-4.11, 3.451, -12.513], [-7.55, 2.628, -12.221], [-4.999, 0.81, -12.23], [-1.226, 2.708, -11.957], [-1.519, 0.903, -10.465], [-6.118, -1.794, -10.418], [-0.02, 3.589, -10.388], [-3.067, 3.544, -10.363], [-4.628, 0.875, -10.343], [-7.651, -0.855, -9.808], [-3.048, 1.776, -9.792], [-1.571, 4.454, -9.781], [-6.158, 1.783, -9.74], [-4.619, -0.918, -9.735], [-7.69, -0.888, -7.891], [-3.076, 1.767, -7.884], [-1.54, 4.458, -7.872], [-6.16, 1.772, -7.851], [-4.615, -0.894, -7.846], [-1.539, 2.669, -7.26], [-0.005, 0.007, -7.246], [-3.075, 0.0, -7.237], [-4.611, 2.655, -7.238], [-6.16, -0.006, -7.236], [-6.156, -0.002, -5.341], [-3.078, 0.001, -5.341], [-4.614, 2.66, -5.341], [-0.002, 0.003, -5.346], [-1.539, 2.666, -5.354], [-0.003, 1.777, -4.724], [-4.615, -0.89, -4.723], [-6.156, 1.776, -4.724], [-1.538, 4.441, -4.726], [-3.074, 1.776, -4.724], [0.0, 1.776, -2.831], [-4.615, -0.888, -2.831], [-6.153, 1.776, -2.831], [-1.538, 4.441, -2.831], [-3.077, 1.776, -2.831], [-1.538, 0.888, -2.204], [-6.153, -1.776, -2.204], [0.0, 3.553, -2.204], [-3.077, 3.553, -2.204], [-4.615, 0.888, -2.204], [-1.538, 0.888, -0.317], [-6.153, -1.776, -0.317], [0.0, 3.553, -0.317], [-3.077, 3.553, -0.317], [-4.615, 0.888, -0.317], [-6.153, 0.0, 0.314], [-3.077, 0.0, 0.314], [-4.615, 2.664, 0.314], [0.0, 0.0, 0.314], [-1.538, 2.664, 0.314], [-6.153, 0.0, 2.206], [-3.077, 0.0, 2.206], [-4.615, 2.664, 2.206], [0.0, 0.0, 2.206], [-1.538, 2.664, 2.206], [-1.538, 0.888, 2.831], [-6.153, -1.776, 2.831], [0.0, 3.553, 2.831], [-3.077, 3.553, 2.831], [-4.615, 0.888, 2.831], [-1.54, 0.886, 4.721], [-6.151, -1.771, 4.719], [-0.003, 3.556, 4.727], [-3.072, 3.55, 4.729], [-4.617, 0.89, 4.723], [-0.003, 1.773, 5.338], [-4.607, -0.888, 5.345], [-6.157, 1.786, 5.34], [-1.539, 4.446, 5.358], [-3.078, 1.768, 5.348], [-0.007, 1.771, 7.227], [-6.156, 1.794, 7.232], [-4.606, -0.889, 7.24], [-3.078, 1.761, 7.244], [-1.538, 4.452, 7.267], [-6.157, 0.01, 7.803], [-1.547, 2.662, 7.849], [-4.604, 2.658, 7.863], [-7.686, 2.673, 7.894], [-3.082, -0.003, 7.914], [-6.17, 0.029, 9.657], [-1.555, 2.66, 9.72], [-4.579, 2.649, 9.763], [-7.667, -2.641, 9.85], [-3.1, -0.004, 9.873], [-4.724, -0.909, 10.349], [-7.693, -0.795, 10.357], [-6.085, 1.75, 10.404], [-1.522, 4.395, 10.43], [-3.034, 1.798, 10.529], [-6.25, -0.005, 12.215], [-2.848, 1.865, 12.419], [-1.053, 2.875, 12.477], [-4.871, 1.993, 12.629], [-7.662, -2.472, 12.725], [-3.317, -0.612, 12.776], [-5.414, -1.741, 14.46], [-2.747, 1.995, 14.848], [-1.363, 4.442, 15.046], [-6.237, 0.909, 15.139], [-7.68, -1.602, 15.451], [-3.68, -0.666, 15.821], [-0.697, 2.876, 16.952], [-4.391, 1.0, 17.507], [-5.811, -1.588, 17.572], [-1.591, 0.239, 17.79], [-3.012, 3.013, 17.757], [-6.678, 1.117, 18.412], [-3.741, -0.655, 19.482], [-7.397, -2.514, 20.098], [-1.172, 2.972, 20.128], [-4.576, 2.023, 20.314], [-6.05, -0.497, 20.349], [-2.031, 0.312, 20.956], [-6.718, 1.207, 22.073]]}, "structure_relaxed_in_r2scan": {"lattice_angstrom": [[0.0, 5.329, 0.0], [-7.692, -2.664, 0.0], [-3.147, -2.296, 37.931]], "species": ["Cu", "Y", "Cu", "Y", "Cu", "Cu", "Cu", "Y", "Y", "Si", "Cu", "C", "C", "C", "C", "C", "Si", "Si", "Si", "Si", "Si", "C", "C", "C", "C", "C", "Si", "Si", "Si", "Si", "Si", "C", "C", "C", "C", "C", "Si", "Si", "Si", "Si", "Si", "C", "C", "C", "C", "C", "Si", "Si", "Si", "Si", "Si", "C", "C", "C", "C", "C", "Si", "Si", "Si", "Si", "Si", "C", "C", "C", "C", "C", "Si", "Si", "Si", "Si", "Si", "C", "C", "C", "C", "C", "Si", "Si", "Si", "Si", "Si", "C", "C", "C", "C", "C", "Si", "Si", "Si", "Si", "Si", "C", "C", "C", "C", "C", "Si", "Si", "Si", "Si", "Si", "Cu", "C", "Cu", "Cu", "Y", "Y", "Cu", "Y", "Cu", "Y", "Cu", "Cu", "Cu", "Cu", "Y", "Y", "Cu", "Cu", "Cu", "Cu", "Y", "Y", "Cu", "Cu", "Cu"], "cartesian_positions_angstrom": [[-7.288, 1.663, -15.25], [-1.051, 1.732, -15.178], [-5.916, -1.701, -14.986], [-4.427, 0.834, -14.938], [-1.831, 4.377, -14.279], [-6.658, 0.024, -13.364], [-2.518, 0.913, -12.704], [-4.013, 3.607, -12.54], [-7.536, 2.659, -12.183], [-4.854, 0.951, -12.191], [-1.072, 2.731, -12.066], [-1.537, 0.9, -10.481], [-6.133, -1.812, -10.394], [-0.032, 3.565, -10.402], [-3.091, 3.529, -10.352], [-4.647, 0.839, -10.323], [-7.675, -0.871, -9.79], [-3.064, 1.766, -9.797], [-1.586, 4.44, -9.796], [-6.168, 1.758, -9.73], [-4.633, -0.944, -9.716], [-7.699, -0.899, -7.883], [-3.083, 1.754, -7.882], [-1.547, 4.447, -7.881], [-6.171, 1.759, -7.847], [-4.625, -0.904, -7.838], [-1.549, 2.66, -7.26], [-0.015, -0.006, -7.242], [-3.081, -0.008, -7.237], [-4.617, 2.644, -7.237], [-6.167, -0.016, -7.23], [-6.161, -0.008, -5.337], [-3.08, -0.006, -5.34], [-4.618, 2.654, -5.341], [-0.006, -0.003, -5.343], [-1.543, 2.66, -5.353], [-0.007, 1.772, -4.722], [-4.619, -0.895, -4.722], [-6.159, 1.771, -4.722], [-1.542, 4.436, -4.724], [-3.079, 1.77, -4.723], [0.0, 1.776, -2.831], [-4.615, -0.888, -2.831], [-6.153, 1.776, -2.831], [-1.538, 4.441, -2.831], [-3.077, 1.776, -2.831], [-1.538, 0.888, -2.204], [-6.153, -1.776, -2.204], [0.0, 3.553, -2.204], [-3.077, 3.553, -2.204], [-4.615, 0.888, -2.204], [-1.538, 0.888, -0.317], [-6.153, -1.776, -0.317], [0.0, 3.553, -0.317], [-3.077, 3.553, -0.317], [-4.615, 0.888, -0.317], [-6.153, 0.0, 0.314], [-3.077, 0.0, 0.314], [-4.615, 2.664, 0.314], [0.0, 0.0, 0.314], [-1.538, 2.664, 0.314], [-6.153, 0.0, 2.206], [-3.077, 0.0, 2.206], [-4.615, 2.664, 2.206], [0.0, 0.0, 2.206], [-1.538, 2.664, 2.206], [-1.538, 0.888, 2.831], [-6.153, -1.776, 2.831], [0.0, 3.553, 2.831], [-3.077, 3.553, 2.831], [-4.615, 0.888, 2.831], [-1.541, 0.887, 4.718], [-6.15, -1.77, 4.716], [-0.001, 3.555, 4.727], [-3.07, 3.551, 4.729], [-4.617, 0.89, 4.722], [-0.003, 1.771, 5.336], [-4.606, -0.888, 5.344], [-6.155, 1.789, 5.339], [-1.536, 4.448, 5.359], [-3.078, 1.769, 5.349], [-0.006, 1.771, 7.22], [-6.153, 1.797, 7.228], [-4.605, -0.889, 7.236], [-3.075, 1.764, 7.242], [-1.534, 4.453, 7.267], [-6.161, 0.012, 7.794], [-1.542, 2.664, 7.852], [-4.601, 2.66, 7.868], [-7.68, 2.677, 7.901], [-3.081, -0.002, 7.912], [-6.184, 0.032, 9.638], [-1.548, 2.665, 9.715], [-4.578, 2.658, 9.766], [-7.656, -2.635, 9.864], [-3.097, -0.005, 9.866], [-4.742, -0.89, 10.341], [-7.692, -0.782, 10.39], [-6.071, 1.737, 10.411], [-1.511, 4.402, 10.423], [-3.028, 1.803, 10.522], [-6.205, -0.045, 12.273], [-2.863, 1.863, 12.402], [-1.009, 2.797, 12.614], [-4.877, 1.93, 12.728], [-7.614, -2.539, 12.684], [-3.285, -0.632, 12.722], [-5.443, -1.684, 14.437], [-2.814, 1.972, 14.819], [-1.393, 4.426, 15.008], [-6.312, 0.954, 15.242], [-7.712, -1.578, 15.42], [-3.684, -0.664, 15.825], [-0.723, 2.86, 17.006], [-4.389, 0.989, 17.561], [-5.801, -1.581, 17.581], [-1.588, 0.243, 17.779], [-3.01, 3.014, 17.804], [-6.676, 1.127, 18.443], [-3.732, -0.664, 19.542], [-7.419, -2.506, 20.135], [-1.169, 2.964, 20.178], [-4.597, 2.025, 20.389], [-6.041, -0.503, 20.396], [-2.02, 0.321, 21.012], [-6.734, 1.173, 22.135]]}}], "notes_on_the_results": {"notes": ["the search could add or remove atoms at the chemical potentials given, as if from a reservoir, and the interface energy includes what that gained; had the two crystals been their only source, with pure elements left over, the same cells would give 1.43 J/m², or less if those elements reacted in turn"]}, "run_times": ["structure search with the learned potential PET-MAD, 8 runs (115 to 195 atoms): 656 to 1,041 s each on 16 vCPUs (AMD EPYC, Intel Xeon).", "r²SCAN relaxation in our DFT code, 4 runs (115 to 170 atoms): 101 to 548 s each on 16 vCPUs (AMD EPYC, Intel Xeon).", "r²SCAN single point in our DFT code (170 atoms): 2,207 s on 16 vCPUs (Intel Xeon).", "r²SCAN single point in our DFT code, 3 runs (115 to 169 atoms): 95 to 319 s each on 16 vCPUs (AMD EPYC, Intel Xeon)."]}